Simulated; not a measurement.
{"formula": "Sc2PtIn", "space_group": "P4/mmm", "property": "optical response and colour of a metal", "method": {"name": "r²SCAN", "program": "dft", "known_error": "In our tests on 21 metals, its reflectance near 633 nm missed the measured one by 4 percentage points in the median, but by 19 to 28 in copper, TiN and AuAl₂, and in an earlier test by 38 in VN."}, "notes": ["The spectrum is that of independent particles, without local fields or spin–orbit coupling. The free electrons' damping isn't calculated, but taken as 0.1 eV. The transitions between bands are smeared by 0.1 eV, and their lifetimes, which would smooth peaks and dips, are left out.", "A reflectance is a flat surface's at normal incidence, and the colour is that of its mirror reflection in daylight. They and ε are means over polarisations. The film is free-standing and has that mean ε, and the sunlight is AM1.5G. The sphere is far smaller than the wavelength, and a value for a range is a mean over photon energy.", "The lowest plasmon is taken as the first energy at which ε₁ rises through zero with an ε₂ under 2, or under 5 if that zero is sharp. The strongest peak of energy loss can lie far higher. Over 8 eV ε₁ often grazes zero, so the plasmon can be many eV wide, and another zero could have counted. Its energy hasn't been tested against measurement."], "values": {"unscreened_plasma_energy_of_free_electrons_eV": 4.73, "least_unscreened_plasma_energy_over_polarisations_eV": 4.57, "polarisation_of_plasmon_and_onset": "none, as they are those of the mean ε", "lowest_plasmon_eV": 11.85, "interband_onset_eV": null, "reflectance_percent": {"450 nm": 41, "550 nm": 46, "633 nm": 50, "650 nm": 51}, "permittivity_at_633_nm": {"ε1": -1.3, "ε2": 14}, "interband_ε2": {"0.5 eV": 32, "0.75 eV": 34, "1 eV": 32, "1.25 eV": 19, "1.5 eV": 18, "2 eV": 14, "3 eV": 11, "5 eV": 15}, "plasmonic_quality_−ε1/ε2_at_633_nm": 0.09, "colour_CIELAB": {"L*": 74, "a*": 2, "b*": 6, "C*": 6}, "sunlight_absorbed_by_an_opaque_piece_percent": 45, "daylight_through_a_10_nm_film_percent": 34, "width_of_hyperbolic_range_eV": 0.0, "absorption_of_a_small_sphere_in_water_um2_per_um3": {"400 to 700 nm": 19, "700 to 1350 nm": 7.0}, "mean_interband_ε2_from_800_to_2500_nm": 27}, "structure": {"cell": {"a": 3.32, "c": 7.32}, "sites": [["Sc", "2g", 0, 0, 0.2171], ["Pt", "1c", 0.5, 0.5, 0], ["In", "1d", 0.5, 0.5, 0.5]], "relaxed_in": "r²SCAN", "starting_structure": "a calculated one from the Alexandria database"}, "ground_state": {"method": "r²SCAN", "program": "dft", "energy_above_hull_meV_per_atom": 52, "magnetic_order": "none"}, "notes_on_the_results": {"notes": ["The free electrons' plasma energy is 4.73 eV (4.8 across c and 4.6 along c). The mean ε₁ first rises through zero at 2.31 eV, but with an ε₂ of 12 that is too damped to count as a plasmon. The lowest zero that is sharp, or has little loss, is the plasmon at 11.85 eV.", "Up to 8 eV, the mean ε₂ of the transitions between bands has a local peak of 16 at 5.0 eV. It is already over 1 at 0.3 eV, the lowest energy that is looked at, so no onset is given. A clear window, in which it stays under 1 just above the plasmon, is looked for only where the plasmon lies under 5 eV.", "The absorption of a small sphere of it in water has no strong, clear peak between 0.5 and 5 eV. The sphere's plasmon needs ε₁ near −3.5 and a small ε₂.", "From 4.64 eV to 5.07 eV, ε₁ is negative for one polarisation and positive for another, and that is the widest of several such stretches. But to count as hyperbolic it has to be larger in size than ε₂ in both, and no such range is 0.05 eV wide. Within that stretch it comes nearest at 4.97 eV, where ε is −4.5 + 13i across c and 6.8 + 19i along c."]}, "run_times": {"this_property": ["r²SCAN single point with independent-particle optics (4 atoms, 726 k-points, 363-point k-mesh for the optics, 67 bands, k·p interpolation between the k-points): 20 s on 4 vCPUs (AMD EPYC)."]}}